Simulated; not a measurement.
{"formula": "SrY4Si3O13", "space_group": "P6_3", "property": "refractive index and optical absorption", "method": {"name": "r²SCAN by independent particles, moved to HSE06's gap, without excitons, local fields, phonons or spin–orbit coupling", "program": "dft", "known_error": "In our tests on 54 crystals with direct gaps over 1.2 eV, it missed the refractive index measured below the gap by 3% on average, while Abbe numbers were about a quarter too high, and absorption near the edge was often only half the measured."}, "notes": ["The onsets share the error of HSE06's gap. In our tests on 19 crystals other than halides to which it gave over 6 eV, HSE06 missed the measured gap, mostly an edge of absorption, by 0.65 eV on average, and was usually too narrow.", "Coordinates of k are in the reciprocal axes of the conventional cell.", "The remaining notes are on the crystal's structure and ground state.", "The gap in r²SCAN is typically 20 to 30% too narrow, by our tests."], "structure": {"cell": {"a": 9.363, "c": 6.901}, "sites": [["Sr", "2b", "1/3", "2/3", -0.0001], ["Y", "2b", "1/3", "2/3", 0.5007], ["Y", "6c", 0.0052, 0.2368, 0.752], ["Si", "6c", 0.0254, 0.3932, 0.2482], ["O", "2a", 0, 0, 0.2385], ["O", "6c", 0.0796, 0.3227, 0.4335], ["O", "6c", 0.0994, 0.3447, 0.0618], ["O", "6c", 0.1171, 0.5929, 0.2739], ["O", "6c", 0.1726, 0.6944, 0.7284]], "relaxed_in": "r²SCAN", "starting_structure": "a guess, made by putting other elements into another crystal's structure, and relaxing or resizing it with learned potentials"}, "values": {"refractive_index_at_long_wavelengths": 1.8, "electronic_permittivity": 3.23, "refractive_index_at_589_nm": 1.82, "refractive_index_at_589_nm_by_polarisation": {"across c": 1.82, "along c": 1.81}, "birefringence_at_long_wavelengths": 0.013, "birefringence_at_589_nm": 0.014, "abbe_number": 58, "onset_of_direct_absorption_at_1_per_μm_eV": 6.99, "onset_above_band_gap_eV": 0.49, "onset_of_direct_absorption_at_10_per_μm_eV": 7.37, "direct_absorption_at_589_nm_per_μm": 0, "efficiency_of_an_ideal_solar_cell_0.5_μm_thick_by_direct_absorption_percent": 0.0}, "ground_state": {"method": "r²SCAN", "program": "dft", "energy_above_hull_meV_per_atom": 0, "magnetic_order": "none"}, "notes_on_the_results": {"notes": ["Every transition is moved up by 1.04 eV, which makes the least direct gap 6.50 eV, as in HSE06. That is also its band gap.", "The transition across r²SCAN's least direct gap, at a point near k = (0.2, 0, 0), is forbidden or nearly so: its Kane energy 2|p|²/m is under 0.01 eV. The first transition at that point whose mean Kane energy is 1 eV or more lies 1.27 eV higher.", "Direct absorption that is under 1 per μm, but can still matter in a thick piece, begins at the least direct gap of 6.50 eV.", "Some polarisation reaches 1 per μm at 6.94 eV, and at 7.02 eV all of them do, a spread of 0.08 eV. By axis, it is first reached at 7.02 eV across c and 6.94 eV along c. In between, the strongest absorption falls back to 1.9 per μm, at 7.02 eV.", "Up to 13 eV, the mean ε₂, smoothed by 0.1 eV, has a peak of 4.7 at 10.4 eV."]}, "run_times": {"this_property": ["HSE06 single point with band energies (42 atoms, 12 k-points, bands at 6 k-points): 70 s on 16 vCPUs (AMD EPYC).", "r²SCAN single point with independent-particle optics (42 atoms, 36 k-points, 311 bands, k·p interpolation between the k-points): 4.3 min on 4 vCPUs (AMD EPYC).", "r²SCAN single point with independent-particle optics (42 atoms, 36 k-points, 1 k-point for the optics, 125 empty bands): 1.8 min on 4 vCPUs (AMD EPYC).", "Together these used 43 vCPU-minutes."]}}